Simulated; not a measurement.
{"formula": "BaPd5Sb2", "space_group": "Immm", "property": "relaxed structure and formation energy", "method": {"name": "r²SCAN", "program": "dft", "known_error": "On compounds other than oxides and halides in our tests, it missed measured formation enthalpies by 0.06 eV per atom and volumes by 1.6% on average. Its competing phases and elements may have used any of our builds. Put on one zero, their energies agreed within 0.13 meV per atom in nine of ten, but about one magnetic run in fifty ended in another state."}, "notes": ["A learned potential took the relaxation's first steps, and DFT finished it. No distortion of lower symmetry was looked for, except any that an order of spins or orbitals brings, so the crystal may be unstable against one.", "The values with spin–orbit coupling rest on a further run, with no atom moved. All the others leave it out.", "The hull is built from a list of measured and predicted phases of these elements, in the same method. Most of those were relaxed by a learned potential and then loosely by DFT, which in a few left the potential's cell as it was.", "In our tests the cohesive energies of 22 transition metals missed by 0.4 eV per atom on average, and a compound carries its elements' errors in proportion.", "The states at the Fermi level are averaged over about 0.1 eV.", "A label such as Pd1 counts that element's sites, in the structure's order.", "The formation energy is relative to bcc Ba, fcc Pd (ferromagnetic in r²SCAN, unlike the real metal; the moments lower that metal by about 10 meV per Pd atom) and rhombohedral Sb.", "Our list of phases has no other structure of this formula, so none was compared."], "structure": {"cell": {"a": 4.28, "b": 7.292, "c": 10.73}, "sites": [["Ba", "2a", 0, 0, 0], ["Pd", "2d", 0.5, 0, 0.5], ["Pd", "8l", 0, 0.1872, 0.3604], ["Sb", "4j", 0.5, 0, 0.2602]], "relaxed_in": "r²SCAN", "before_relaxation": {"source": "a calculated one from the Alexandria database", "space_group": "Immm", "cell": {"a": 4.313, "b": 7.356, "c": 10.805}, "sites": [["Ba", "2a", 0, 0, 0], ["Pd", "2d", 0.5, 0, 0.5], ["Pd", "8l", 0, 0.1881, 0.3597], ["Sb", "4j", 0.5, 0, 0.2602]]}}, "values": {"formation_energy_eV_per_atom": -0.582, "energy_above_hull_meV_per_atom": 68, "cohesive_energy_eV_per_atom": 4.04, "band_gap_eV": 0.0, "states_at_fermi_level_per_eV_per_atom": 0.47, "unenhanced_sommerfeld_coefficient_mJ_per_K2_per_mol_of_atoms": 1.12, "density_g_per_cm3": 9.06, "volume_Å3_per_atom": 20.93, "magnetic_order": "none", "formation_energy_with_spin_orbit_eV_per_atom": -0.576, "band_gap_with_spin_orbit_eV": 0.0, "states_at_fermi_level_with_spin_orbit_per_eV_per_atom": 0.48, "dimensions_of_bonding": 3, "is_polar": false, "nearest_neighbours_Å": {"Pd–Sb": 2.57, "Ba–Pd": 3.47}, "neighbours": {"Ba": "10 Pd (8 at 3.47 and 2 at 3.65 Å) and 4 Sb at 3.52 Å", "Pd1": "2 Sb at 2.57 Å (180° apart), 8 Pd at 2.95 Å and 2 Ba at 3.65 Å", "Pd2": "3 Sb (1 at 2.62 and 2 at 2.76 Å), 6 Pd at 2.73 to 3.32 Å and 2 Ba at 3.47 Å", "Sb": "7 Pd (1 at 2.57, 2 at 2.62 and 4 at 2.76 Å) and 2 Ba at 3.52 Å"}, "lowest_mixture_of_other_formulas": [{"formula": "BaPd3Sb", "space_group": "I4_1md", "share_of_atoms": 0.5, "formation_energy_eV_per_atom": -0.74, "structure_is_by_analogy": true}, {"formula": "Pd8Sb3", "space_group": "R-3c", "share_of_atoms": 0.275, "formation_energy_eV_per_atom": -0.45, "structure_is_from": "the Materials Project"}, {"formula": "BaPd5Sb3", "space_group": "Cmcm", "share_of_atoms": 0.225, "formation_energy_eV_per_atom": -0.693, "structure_is_from": "Alexandria"}], "energy_above_that_mixture_meV_per_atom": 68}, "notes_on_the_results": {"notes": ["The relaxed crystal is itself among the listed phases, one from Alexandria.", "No lower state came from starting with parallel spins."]}, "run_times": {"relaxation_and_ground_state": ["The learned potential PET-MAD, first guess at the structure, which DFT may not use (8 atoms): 15 s on 4 vCPUs (AMD EPYC).", "r²SCAN single point, 5 runs (8 atoms): from 10 s (72 k-points, spin-polarised) to 21 s (256 k-points, spin-polarised, light settings) on 4 vCPUs (AMD EPYC), summing to 81 s.", "r²SCAN relaxation (8 atoms, 288 k-points, 4 steps): 14 s on 16 vCPUs (AMD EPYC).", "r²SCAN single point with band energies (8 atoms, 288 k-points, bands at 228 k-points): 13 s on 16 vCPUs (AMD EPYC).", "r²SCAN single point with density of states (8 atoms, 135 k-points, 1,080-point k-mesh for the density of states): 10 s on 16 vCPUs (AMD EPYC).", "r²SCAN+SOC single point with density of states (8 atoms, 135 k-points, 1,080-point k-mesh for the density of states): 32 s on 16 vCPUs (AMD EPYC).", "Together these used 25 vCPU-minutes."]}}